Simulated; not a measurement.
{"formula": "Pb2VO2(SeO3)2Cl", "space_group": "P2_1", "property": "relaxed structure and ground state", "method": {"name": "LDA", "program": "dft", "in_general": "The crystal is relaxed with density functional theory in a plane-wave PAW code, using LDA, the local density approximation, with spin. DFT starts from a learned potential's guess (PET-MAD or PET-OMat) where that lies near the starting structure, and from the starting structure too where the guess goes far. A few collinear magnetic orders are tried wherever a moment survives, and the relaxation keeps the starting symmetry unless such an order lowers it. All this is at 0 K, for perfectly ordered crystals, without zero-point energy, spin–orbit coupling, a Hubbard U or long-range dispersion forces.", "caveats": ["Spin–orbit coupling, which is left out, may narrow or close this gap. In our tests on 186 insulators with lead, pooled over methods from PBE and r²SCAN to hybrids and G₀W₀, it took 0.3 eV off the gap in the median, and up to 1.4.", "Its PAW files were made for PBE, and in tests two programs' LDA formation energies typically differed by 0.01 eV per atom, and by 0.02 in oxides."]}, "structure": {"cell": {"a": 8.158, "b": 5.209, "c": 10.421, "beta": 111.35}, "sites": [["Pb", "2a", 0.177, 0, 0.1887], ["Pb", "2a", 0.2951, 0.4631, 0.5101], ["V", "2a", 0.3513, 0.4856, 0.9415], ["Se", "2a", 0.1307, 0.9747, 0.8027], ["Se", "2a", 0.4937, 0.4575, 0.273], ["Cl", "2a", 0.12, 0.9497, 0.4528], ["O", "2a", 0.0865, 0.4219, 0.2608], ["O", "2a", 0.1311, 0.2578, 0.8867], ["O", "2a", 0.1866, 0.7549, 0.941], ["O", "2a", 0.3242, 0.3831, 0.124], ["O", "2a", 0.3375, 0.5479, 0.7844], ["O", "2a", 0.42, 0.7225, 0.3313], ["O", "2a", 0.4405, 0.2345, 0.3739], ["O", "2a", 0.4672, 0.1623, 0.9585]], "relaxed_in": "LDA", "starting_structure": "a measured one from the Crystallography Open Database", "before_relaxation": {"space_group": "P2_1", "cell": {"a": 8.333, "b": 5.317, "c": 10.71, "beta": 111.7}, "sites": [["Pb", "2a", 0.1767, 0, 0.1829], ["Pb", "2a", 0.2927, 0.458, 0.5025], ["V", "2a", 0.3467, 0.4774, 0.9432], ["Se", "2a", 0.125, 0.9668, 0.808], ["Se", "2a", 0.4919, 0.4532, 0.2748], ["Cl", "2a", 0.1195, 0.9442, 0.4466], ["O", "2a", 0.0885, 0.4186, 0.2591], ["O", "2a", 0.1312, 0.2324, 0.8981], ["O", "2a", 0.174, 0.7419, 0.9349], ["O", "2a", 0.3269, 0.3834, 0.1282], ["O", "2a", 0.3293, 0.5123, 0.7878], ["O", "2a", 0.424, 0.7131, 0.3324], ["O", "2a", 0.4433, 0.233, 0.3738], ["O", "2a", 0.4784, 0.1561, 0.9692]]}}, "values": {"volume_Å3_per_atom": 14.73, "density_g_per_cm3": 6.33, "formation_energy_eV_per_atom": -1.586, "band_gap_eV": 1.18, "least_direct_gap_eV": 1.31, "magnetic_order": "none"}, "measured": ["Measured at an unlisted temperature: a = 8.333 Å, b = 5.317 Å, c = 10.710 Å and β = 111.70° (Cao et al., Inorganic Chemistry, 2014; COD 4340646). The relaxed volume is 6.5% smaller. In the measured cell, the relaxed fractional coordinates put every atom within 0.17 Å of its measured place."], "notes_on_the_results": {"notes": ["Relaxed Pb₂VO₂(SeO₃)₂Cl: space group P2_1, 28 atoms in the primitive cell, 14.73 Å³ per atom, 6.33 g/cm³", "Neighbours: Pb1 has 6 O at 2.47 to 2.91 Å and 1 Cl at 2.97 Å [1 more O at 3.08 Å]. Pb2 has 6 O at 2.46 to 2.79 Å and 2 Cl at 2.86 and 2.99 Å [1 more Cl at 3.55 Å]. V has 6 O at 1.63 to 2.06 Å [VO₆ octahedron, uneven bonds, angles 74 to 103°]. Se1 and Se2 have 3 O at 1.67 to 1.77 Å [SeO₃ trigonal pyramid]. Cl has 3 Pb (1 at 2.86, 1 at 2.97 and 1 at 2.99 Å). O1 has 1 Se at 1.67 Å and 2 Pb at 2.52 and 2.54 Å. O2 and O3 have 1 Se at 1.71 to 1.77 Å, 1 V at 1.94 to 2.05 Å (Se–O–V 116 to 119°) and 1 Pb at 2.66 to 2.91 Å. O4 has 1 Se at 1.71 Å, 1 V at 2.06 Å (Se–O–V 117°) and 1 Pb at 2.54 Å. O5 has 1 V at 1.63 Å and 1 Pb at 2.79 Å (V–O–Pb 159°). O6 and O7 have 1 Se at 1.70 to 1.72 Å and 3 Pb at 2.46 to 2.78 Å. O8 has 2 V at 1.73 and 1.91 Å (144° apart). The shortest V–V distance is 3.46 Å and Pb–Pb 3.95 Å.", "DFT ends in this structure both from the starting structure and from a learned potential's guess.", "Formation energy: −1.586 eV per atom, from fcc Pb (space group Fm-3m), bcc V (space group Im-3m), trigonal Se (space group P3_121), Cl₂ molecules and O₂ molecules.", "Magnetism: no moments. No lower state came from starting with parallel or opposed spins.", "Band gap (LDA): 1.18 eV, indirect, from a point near k = (0.5, 0.4, 0) to Γ. The least direct gap is 1.31 eV, at the zone-boundary point k = (0, 0, 0.5). Spin–orbit coupling, which is left out, may narrow or close this gap. In our tests on 186 insulators with lead, pooled over methods from PBE and r²SCAN to hybrids and G₀W₀, it took 0.3 eV off the gap in the median, and up to 1.4. Here k is in the reciprocal axes of the conventional cell."]}, "run_times": {"this_calculation": ["The learned potential PET-OMat, first guess at the structure, which DFT may not use (28 atoms): 10 s on 4 vCPUs (Intel Xeon).", "LDA single point, 4 runs (28 atoms): from 15 s (18 k-points, spin-polarised, light settings) to 69 s (24 k-points, spin-polarised) on 4 vCPUs, summing to 2.1 min.", "LDA single point (28 atoms, 96 k-points): 19 s on 16 vCPUs (AMD EPYC).", "LDA relaxation (28 atoms, 24 k-points, 10 steps): 16 s on 16 vCPUs (AMD EPYC).", "LDA relaxation (28 atoms, 12 k-points, 8 steps): 56 s on 4 vCPUs (Intel Xeon).", "LDA single point with band energies, 2 runs (28 atoms, 32 k-points): 18 s (bands at 65 k-points) and 18 s (bands at 45 k-points) on 16 vCPUs (AMD EPYC).", "Together these used 32 vCPU-minutes."]}}